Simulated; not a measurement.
{"formula": "CuAg5Zn2", "space_group": "Amm2", "property": "electric field gradients and quadrupole couplings", "method": {"name": "r²SCAN", "program": "dft", "known_error": "In our tests on 74 crystals, 83 quadrupole couplings of various elements lay typically 10% from the measured ones, and within 25% four times in five, though small ones can be far off."}, "notes": ["The gradients are for atoms at rest. Vzz is the tensor's principal value of largest size. A coupling is the size of eQVzz/h, for the isotope's tabulated quadrupole moment Q (Stone, IAEA, INDC(NDS)-0833, 2021). A site's number counts its element's sites in the structure's order."], "caution": "Some of these results are doubtful; see the notes after them.", "structure": {"cell": {"a": 4.57, "b": 5.667, "c": 9.713}, "sites": [["Cu", "2a", 0, 0, 0], ["Ag", "2b", 0.5, 0, 0.3332], ["Ag", "4d", 0, 0.2452, 0.7536], ["Ag", "4e", 0.5, 0.2476, 0.0785], ["Zn", "2a", 0, 0, 0.5023], ["Zn", "2b", 0.5, 0, 0.8375]], "relaxed_in": "r²SCAN", "starting_structure": "a calculated one from the Open Quantum Materials Database"}, "values": {"sites": {"Cu": {"Vzz_1e21_V_per_m2": 0.93, "asymmetry": 0.71, "Vzz_axis": "along b (towards a neighbouring Zn)", "isotope": "63Cu", "quadrupole_coupling_size_MHz": 4.94, "highest_NQR_line_MHz": 2.67}, "Ag1": {"Vzz_1e21_V_per_m2": -1.43, "asymmetry": 0.93}, "Ag2": {"Vzz_1e21_V_per_m2": -1.72, "asymmetry": 0.69}, "Ag3": {"Vzz_1e21_V_per_m2": -1.56, "asymmetry": 0.75}, "Zn1": {"Vzz_1e21_V_per_m2": -0.41, "asymmetry": 0.21, "isotope": "67Zn", "quadrupole_coupling_size_MHz": 1.22, "highest_NQR_line_MHz": 0.361}, "Zn2": {"Vzz_1e21_V_per_m2": -0.71, "asymmetry": 0.36, "isotope": "67Zn", "quadrupole_coupling_size_MHz": 2.1, "highest_NQR_line_MHz": 0.615}}}, "ground_state": {"method": "r²SCAN", "program": "dft", "energy_above_hull_meV_per_atom": 65, "magnetic_order": "none"}, "notes_on_the_results": {"notes": ["At Cu, a coarser mesh of k-points changes the gradient by 12%.", "By Löwdin's projections, Cu's d orbitals hold 9.85 electrons, and dxy + dx²−y² − (dxz + dyz)/2 − dz² is 0.00, with z along the axis of Vzz. These counts move charge from anions to cations, so they compare only between sites with like neighbours, and to about 0.03 electron. A positive imbalance makes Vzz more positive, but uneven p orbitals, which aren't counted, often outweigh it.", "At Ag1, Ag2, Ag3, Zn1 and Zn2, a coarser mesh of k-points may change the gradient by up to a quarter, or by 0.04 × 10²¹ V/m² where it is small.", "Where the asymmetry is near 1, Vzz's sign and axis say little."]}, "run_times": {"this_property": ["r²SCAN single point with electric field gradients, 2 runs (8 atoms): 23 s (1,536 k-points) and 39 s (3,120 k-points) on 16 vCPUs (AMD EPYC).", "r²SCAN single point (8 atoms, 756 k-points): 61 s on 4 vCPUs (AMD EPYC).", "Together these used 21 vCPU-minutes."]}}